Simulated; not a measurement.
{"material": "amorphous SiO₂/largely crystalline HfO₂ with an oxide layer of 50% La and 50% Mo", "family": "dipole layers between amorphous silica and largely crystalline hafnia", "design": {"dopant": "La", "codopant": "Mo", "share": 50}, "added_cations_1e14_per_cm2": {"La": 3.63, "Mo": 3.63}, "method": "Learned potentials made this structure. NEP89 quenched the two films, and PET-MAD relaxed them, and then, with every mass set to 25 u, melted the middle of the stack at 5000 K, held it at 3200 K for 4.5 ps, cooled it to 1400 K in 9 ps and then to 100 K, and relaxed it. r²SCAN at 500 eV (PAW, Γ point, dipole correction) then relaxed it for up to 12 steps, towards 0.12 eV/Å. Atoms tagged 0 stayed where the potentials put them, and those tagged 2 moved as one body. The undoped stacks' and crystalline oxides' values were calculated beforehand in the DFT code, with the same PAW files. A threshold shift is the vacuum step of a blank, which is the same stack with a layer of HfO₂, less this stack's.", "check_against_measurements": "This method missed its check: for six elements, differences between mean shifts were 0.32 V off, where 0.25 was allowed and predicting no change gives 0.44. That supports a large change's direction, and not its size. The other quantities are unchecked. No measured shift was compared for Mo.", "limits": "There is no silicon channel, gate metal or fixed charge, and the layer was put at the interface by hand. The potentials have no explicit long-range electrostatics. PET-MAD's energies favour large dipoles more than r²SCAN's do, so it probably exaggerates differences between layers. The slab's free faces can set its gap. The melt's height is fixed by an assumed volume for each oxide, which the added thickness mostly repeats.", "note": "This is one small glass. Its step scatters from glass to glass by 0.6 to 1.2 V, depending on the layer, so only the mean of many is a prediction. A state's shares are as the DFT code divides it among the atoms, and another division would give other shares.", "zero_of_the_shifts": "The blank only adds HfO₂ to HfO₂, which should shift nothing, yet its vacuum step lies 0.26 ± 0.05 V from that of the stack with no layer, for an unknown cause. So the zero of these shifts is unsure by about that much, and those from the blank were mostly more negative than the measured ones.", "threshold_shift_of_all_cells_V": {"mean": -0.446, "standard_error": 0.066, "cells": 127, "mean_from_the_stack_with_no_layer": -0.179}, "r2SCAN": {"vacuum_step_hafnia_less_silica_eV": -1.9, "slab_gap_eV": 2.659, "highest_filled_state_shares": {"O": 0.96, "Si": 0.04, "Hf": 0.0, "La": 0.0, "Mo": 0.0}, "lowest_empty_state_shares": {"O": 0.37, "Si": 0.0, "Hf": 0.02, "La": 0.02, "Mo": 0.6}, "threshold_shift_V": 0.511, "largest_force_left_eV_per_angstrom": 1.262, "dopants": {"La": {"effective_coordination_number": 6.07, "oxygen_bond_angstrom": 2.451, "share_of_its_oxygens_on_Si": 0.25, "share_of_its_oxygens_on_Hf": 0.35}, "Mo": {"effective_coordination_number": 4.17, "oxygen_bond_angstrom": 1.806, "share_of_its_oxygens_on_Si": 0.0, "share_of_its_oxygens_on_Hf": 0.41}}, "Si_O_Si_bridges": 47, "oxygens_on_one_Si": 3, "O_O_bonds": 0}, "structure_from_the_learned_potentials": {"cell_angstrom": [10.5, 10.5, 30.0], "elements": "O O O Si O O Si Si O O O O O O Si O O Si Si O O O Si O O Si Si Si Si O O O Si Si O O O O O O O O O Si O Si O O O O O O Si Si Si O Si O Si O Si O O Si O Si Si O O O O O O O Hf O O O Hf O O O Hf O O O O Hf Hf Hf O Hf Hf Hf O Hf Hf O Hf O Hf Hf O O O Hf Hf O O O O O Hf O O O Hf O O O Hf Hf O Hf O Hf Hf O O O O O O O O O Hf O O O O O O O O La O Mo La O La O O O O O O O O O O O O La O Mo Mo O Mo O", "tags": "00101011101100111000011000001111010101111000110011001100011111110000110021212221121112122211212111211121221221111212221222212111111222112222121211111111111111111111111111", "positions_angstrom": [[1.993, 1.491, 8.757], [4.124, 2.274, 7.36], [1.87, 9.477, 12.179], [9.264, 4.665, 5.836], [8.597, 9.078, 10.17], [5.684, 2.677, 5.329], [4.504, 10.193, 9.36], [3.633, 3.846, 11.131], [7.961, 1.028, 10.048], [8.797, 4.752, 7.391], [6.548, 8.459, 12.064], [0.846, 5.757, 9.612], [2.145, 7.383, 7.821], [10.11, 0.345, 8.513], [6.293, 5.17, 10.502], [9.041, 7.865, 12.525], [3.534, 3.537, 9.558], [0.971, 0.713, 7.75], [4.201, 2.12, 5.755], [4.209, 0.537, 5.393], [8.827, 8.846, 5.846], [3.807, 2.534, 12.053], [8.645, 10.353, 9.136], [0.707, 1.694, 6.467], [6.186, 9.282, 5.825], [2.077, 8.446, 6.588], [9.853, 7.606, 6.156], [4.667, 9.713, 6.213], [4.765, 1.286, 11.751], [3.818, 7.829, 11.285], [7.587, 4.855, 11.426], [6.567, 4.529, 9.031], [0.854, 7.152, 8.785], [8.879, 3.907, 11.189], [7.365, 2.613, 7.46], [8.75, 2.524, 12.075], [4.688, 10.034, 7.802], [3.036, 9.752, 9.811], [1.273, 6.781, 12.12], [1.109, 8.233, 9.99], [0.589, 4.8, 17.297], [10.065, 7.369, 7.782], [2.804, 2.816, 5.182], [7.881, 3.848, 8.378], [4.775, 1.093, 10.126], [7.825, 1.247, 11.654], [1.689, 9.894, 7.192], [1.978, 3.761, 7.459], [10.2, 4.65, 11.671], [6.037, 6.719, 10.238], [3.549, 8.567, 5.912], [7.71, 10.076, 7.849], [2.766, 10.167, 13.422], [1.02, 5.486, 11.235], [2.926, 2.761, 8.328], [8.186, 3.61, 5.163], [1.425, 3.113, 6.073], [5.619, 9.193, 9.9], [8.116, 8.883, 11.758], [8.365, 10.409, 12.394], [5.432, 8.015, 10.962], [0.674, 6.504, 15.361], [6.313, 1.551, 12.147], [2.435, 8.671, 10.844], [9.304, 6.249, 5.42], [7.235, 2.443, 5.838], [7.643, 9.903, 6.238], [7.726, 0.898, 5.547], [8.888, 3.508, 9.612], [2.278, 4.534, 11.559], [0.268, 4.088, 5.503], [0.856, 7.983, 5.604], [8.332, 4.824, 24.784], [1.909, 0.824, 14.17], [1.788, 3.071, 24.408], [1.274, 6.492, 19.118], [8.33, 1.325, 24.78], [0.316, 10.072, 23.023], [9.703, 8.322, 23.31], [4.205, 1.317, 21.212], [4.008, 10.312, 19.103], [0.314, 3.074, 23.021], [2.579, 6.665, 20.729], [6.898, 4.776, 21.018], [9.491, 4.818, 21.165], [3.039, 10.079, 22.825], [4.154, 4.799, 21.193], [1.788, 10.072, 24.411], [1.789, 6.571, 24.404], [7.039, 6.572, 24.412], [5.315, 0.223, 15.138], [8.094, 3.085, 20.727], [4.454, 8.324, 23.307], [2.839, 10.031, 20.792], [3.083, 8.324, 24.777], [0.231, 1.558, 19.19], [5.426, 4.908, 19.602], [6.542, 9.667, 19.782], [7.035, 3.071, 24.409], [9.272, 8.009, 17.738], [7.939, 4.088, 17.529], [0.27, 4.816, 19.433], [0.64, 1.323, 24.837], [4.338, 3.051, 19.333], [3.083, 4.821, 24.775], [9.702, 1.322, 23.309], [5.493, 1.314, 19.55], [5.891, 8.326, 24.837], [5.564, 3.071, 23.019], [4.235, 8.348, 21.076], [9.497, 1.36, 21.091], [6.466, 6.847, 19.598], [8.253, 10.134, 20.67], [3.041, 6.574, 22.821], [8.03, 0.773, 15.301], [5.567, 6.574, 23.022], [4.45, 1.321, 23.309], [0.642, 4.825, 24.834], [5.887, 4.941, 17.489], [8.29, 10.072, 22.826], [7.038, 10.072, 24.409], [9.7, 4.823, 23.31], [8.333, 8.322, 24.782], [2.837, 3.101, 20.702], [0.642, 8.32, 24.835], [8.147, 6.417, 20.617], [5.115, 8.325, 19.186], [3.95, 6.476, 19.211], [4.292, 8.362, 17.353], [0.722, 0.893, 17.343], [9.306, 3.136, 16.443], [8.289, 6.572, 22.826], [0.317, 6.572, 23.015], [5.89, 4.822, 24.834], [9.455, 10.35, 18.939], [3.252, 4.546, 17.232], [4.454, 4.822, 23.305], [5.888, 1.322, 24.835], [3.036, 3.068, 22.822], [3.081, 1.324, 24.785], [6.426, 0.688, 17.706], [8.286, 3.076, 22.825], [1.675, 8.476, 20.785], [5.569, 10.073, 23.016], [8.542, 5.489, 15.974], [3.252, 10.345, 16.562], [9.357, 3.061, 19.076], [4.652, 3.847, 16.435], [10.336, 1.59, 15.062], [6.621, 3.024, 16.068], [2.543, 6.736, 17.132], [1.463, 3.184, 19.156], [4.296, 2.07, 16.612], [6.972, 1.381, 20.9], [1.682, 1.153, 20.542], [2.854, 9.026, 14.581], [8.752, 5.511, 18.859], [6.803, 3.153, 19.056], [1.648, 4.83, 21.007], [4.999, 4.668, 11.306], [8.966, 8.269, 21.05], [4.139, 0.072, 12.625], [10.028, 9.61, 15.679], [0.39, 8.11, 13.652], [1.44, 8.845, 17.598], [10.241, 4.977, 15.741], [6.49, 1.169, 15.995], [4.493, 4.392, 14.845], [10.238, 9.361, 17.427], [0.246, 3.903, 14.439]]}, "structure_after_r2SCAN": {"cell_angstrom": [10.5, 10.5, 30.0], "elements": "O O O Si O O Si Si O O O O O O Si O O Si Si O O O Si O O Si Si Si Si O O O Si Si O O O O O O O O O Si O Si O O O O O O Si Si Si O Si O Si O Si O O Si O Si Si O O O O O O O Hf O O O Hf O O O Hf O O O O Hf Hf Hf O Hf Hf Hf O Hf Hf O Hf O Hf Hf O O O Hf Hf O O O O O Hf O O O Hf O O O Hf Hf O Hf O Hf Hf O O O O O O O O O Hf O O O O O O O O La O Mo La O La O O O O O O O O O O O O La O Mo Mo O Mo O", "tags": "00101011101100111000011000001111010101111000110011001100011111110000110021212221121112122211212111211121221221111212221222212111111222112222121211111111111111111111111111", "positions_angstrom": [[1.993, 1.491, 8.757], [4.124, 2.274, 7.36], [2.006, 9.301, 12.374], [9.264, 4.665, 5.836], [8.614, 9.036, 10.091], [5.684, 2.677, 5.329], [4.494, 9.943, 9.377], [3.694, 3.738, 11.134], [8.045, 1.014, 10.048], [8.797, 4.752, 7.391], [6.561, 8.717, 12.02], [0.957, 5.715, 9.549], [2.145, 7.383, 7.821], [10.11, 0.345, 8.513], [6.391, 5.038, 10.665], [8.997, 7.717, 12.366], [3.585, 3.488, 9.559], [0.971, 0.713, 7.75], [4.201, 2.12, 5.755], [4.209, 0.537, 5.393], [8.827, 8.846, 5.846], [3.941, 2.379, 11.968], [8.666, 10.338, 9.104], [0.707, 1.694, 6.467], [6.186, 9.282, 5.825], [2.077, 8.446, 6.588], [9.853, 7.606, 6.156], [4.667, 9.713, 6.213], [4.968, 1.158, 11.683], [3.934, 7.628, 11.41], [7.612, 4.52, 11.594], [6.619, 4.52, 9.134], [0.854, 7.152, 8.785], [9.027, 3.851, 11.181], [7.365, 2.613, 7.46], [9.082, 2.419, 12.028], [4.688, 10.034, 7.802], [3.085, 9.5, 10.002], [1.551, 6.912, 11.864], [1.051, 8.251, 9.964], [1.588, 5.004, 16.874], [10.065, 7.369, 7.782], [2.804, 2.816, 5.182], [7.881, 3.848, 8.378], [4.958, 0.838, 10.096], [8.03, 1.203, 11.651], [1.689, 9.894, 7.192], [1.978, 3.761, 7.459], [10.259, 4.786, 11.664], [6.378, 6.62, 10.647], [3.549, 8.567, 5.912], [7.71, 10.076, 7.849], [3.119, 9.987, 13.42], [1.156, 5.488, 11.154], [2.926, 2.761, 8.328], [8.186, 3.61, 5.163], [1.425, 3.113, 6.073], [5.576, 8.798, 9.692], [8.153, 8.864, 11.662], [8.597, 10.336, 12.336], [5.506, 7.915, 11.034], [1.624, 6.61, 14.792], [6.508, 1.554, 12.12], [2.404, 8.327, 11.013], [9.304, 6.249, 5.42], [7.235, 2.443, 5.838], [7.643, 9.903, 6.238], [7.726, 0.898, 5.547], [8.963, 3.533, 9.591], [2.323, 4.443, 11.565], [0.268, 4.088, 5.503], [0.856, 7.983, 5.604], [9.137, 5.239, 24.358], [2.477, 0.769, 14.187], [2.593, 3.486, 23.982], [2.194, 6.831, 18.61], [9.135, 1.74, 24.354], [1.122, 10.488, 22.596], [10.508, 8.737, 22.883], [5.015, 1.738, 20.796], [4.774, 10.716, 18.715], [1.12, 3.489, 22.595], [3.435, 7.04, 20.239], [7.728, 5.211, 20.545], [10.324, 5.23, 20.737], [3.844, 10.494, 22.399], [4.982, 5.224, 20.742], [2.594, 10.487, 23.984], [2.594, 6.986, 23.978], [7.844, 6.987, 23.986], [5.846, 0.478, 14.751], [8.925, 3.526, 20.288], [5.26, 8.739, 22.88], [3.623, 10.404, 20.381], [3.888, 8.739, 24.35], [1.043, 1.946, 18.829], [6.262, 5.347, 19.13], [7.368, 10.196, 19.24], [7.841, 3.486, 23.982], [10.161, 8.353, 17.589], [8.807, 4.492, 17.078], [1.152, 5.216, 18.985], [1.445, 1.738, 24.41], [5.167, 3.452, 18.895], [3.888, 5.236, 24.348], [10.508, 1.737, 22.883], [6.314, 1.73, 19.175], [6.697, 8.741, 24.41], [6.37, 3.486, 22.592], [5.067, 8.78, 20.663], [10.304, 1.768, 20.676], [7.334, 7.331, 19.203], [9.045, 10.569, 20.264], [3.846, 6.989, 22.394], [8.475, 1.306, 14.795], [6.372, 6.989, 22.596], [5.255, 1.736, 22.882], [1.447, 5.24, 24.408], [6.882, 5.515, 17.084], [9.096, 10.488, 22.399], [7.843, 10.487, 23.982], [10.506, 5.238, 22.883], [9.138, 8.737, 24.356], [3.678, 3.503, 20.277], [1.447, 8.735, 24.409], [9.005, 6.846, 20.152], [5.945, 8.772, 18.756], [4.851, 6.914, 18.759], [5.146, 8.841, 16.942], [1.522, 1.185, 17.015], [10.149, 3.415, 16.033], [9.094, 6.987, 22.4], [1.122, 6.987, 22.588], [6.696, 5.237, 24.407], [10.245, 10.756, 18.567], [4.33, 4.98, 16.846], [5.259, 5.237, 22.878], [6.694, 1.737, 24.409], [3.841, 3.483, 22.395], [3.887, 1.739, 24.358], [6.75, 1.302, 17.155], [9.092, 3.491, 22.398], [2.491, 8.837, 20.339], [6.374, 10.488, 22.59], [9.602, 5.806, 15.45], [3.929, 10.832, 16.271], [10.205, 3.461, 18.651], [5.688, 4.609, 15.793], [10.896, 1.789, 14.599], [7.449, 3.615, 15.662], [3.533, 7.228, 16.411], [2.31, 3.538, 18.769], [5.183, 2.843, 15.303], [7.794, 1.822, 20.518], [2.479, 1.533, 20.18], [3.468, 8.993, 14.644], [9.63, 5.903, 18.411], [7.657, 3.548, 18.609], [2.474, 5.233, 20.585], [5.012, 4.614, 11.346], [9.767, 8.706, 20.644], [4.388, -0.102, 12.504], [10.592, 9.89, 15.39], [0.222, 8.09, 13.593], [2.246, 9.18, 17.192], [11.26, 5.074, 15.328], [6.894, 1.699, 15.43], [5.48, 5.747, 14.509], [11.05, 9.713, 17.125], [1.285, 3.919, 14.094]]}, "run_times": ["melt and quench of 2 cells with the learned potential PET-MAD, 64 runs (170 atoms): 2,538 to 6,444 s each on 4 vCPUs (AMD EPYC, Intel Xeon).", "r²SCAN relaxation, 128 runs (170 atoms): 143 to 1,009 s each on 16 vCPUs (AMD EPYC, Intel Xeon).", "HSE06 single point, 4 runs (170 atoms): 505 to 1,265 s each on 16 vCPUs (AMD EPYC, Intel Xeon)."]}